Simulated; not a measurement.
{"formula": "K2H2P2O6·2H2O", "space_group": "P2_1/c", "property": "refractive index and optical absorption", "method": {"name": "r²SCAN by independent particles, moved to HSE06's gap, without excitons, local fields, phonons or spin–orbit coupling", "program": "dft", "known_error": "In our tests on 54 crystals with direct gaps over 1.2 eV, it missed the refractive index measured below the gap by 3% on average, while Abbe numbers were about a quarter too high, and absorption near the edge was often only half the measured."}, "notes": ["The onsets share the error of HSE06's gap. In our tests on 19 crystals other than halides to which it gave over 6 eV, HSE06 missed the measured gap, mostly an edge of absorption, by 0.65 eV on average, and was usually too narrow.", "The remaining notes are on the crystal's structure and ground state.", "The gap in r²SCAN is typically 20 to 30% too narrow, by our tests."], "structure": {"cell": {"a": 14.302, "b": 8.923, "c": 6.667, "beta": 98.26}, "sites": [["K", "4e", 0.1307, 0.1594, 0.1173], ["K", "4e", 0.3186, 0.6182, 0.9132], ["H", "4e", 0.0812, 0.6794, 0.7862], ["H", "4e", 0.2026, 0.5627, 0.3921], ["H", "4e", 0.3084, 0.5438, 0.4456], ["H", "4e", 0.3188, 0.1686, 0.5665], ["H", "4e", 0.3172, 0.2165, 0.8939], ["H", "4e", 0.4913, 0.1592, 0.3142], ["P", "4e", 0.0602, 0.5665, 0.0673], ["P", "4e", 0.4896, 0.0518, 0.8498], ["O", "4e", 0.0207, 0.7098, 0.1439], ["O", "4e", 0.1156, 0.6009, 0.8806], ["O", "4e", 0.1228, 0.0288, 0.717], ["O", "4e", 0.2554, 0.5931, 0.4951], ["O", "4e", 0.278, 0.2093, 0.4493], ["O", "4e", 0.3841, 0.0608, 0.778], ["O", "4e", 0.456, 0.6977, 0.6403], ["O", "4e", 0.4587, 0.0578, 0.2841]], "relaxed_in": "r²SCAN", "starting_structure": "a measured one from the Crystallography Open Database"}, "values": {"refractive_index_at_long_wavelengths": 1.54, "electronic_permittivity": 2.38, "refractive_index_at_589_nm": 1.55, "refractive_index_at_589_nm_by_polarisation": {"at 33° from c": 1.53, "along b": 1.56, "at 41° from a": 1.57}, "birefringence_at_long_wavelengths": 0.033, "birefringence_at_589_nm": 0.035, "abbe_number": 65, "onset_of_direct_absorption_at_1_per_μm_eV": 7.08, "onset_above_band_gap_eV": 0.24, "onset_of_direct_absorption_at_10_per_μm_eV": 7.54, "direct_absorption_at_589_nm_per_μm": 0, "efficiency_of_an_ideal_solar_cell_0.5_μm_thick_by_direct_absorption_percent": 0.0}, "measured": ["Measured on K2H2P2O6(H2O)2 (phase not stated): refractive index 1.5363 (at 589 nm, greatest principal value, 298 K).", "Measured on K2H2P2O6(H2O)2 (phase not stated): refractive index 1.5314 (at 589 nm, middle principal value, 298 K).", "Measured on K2H2P2O6(H2O)2 (monoclinic): refractive index 1.4893 (single crystal, at 589 nm, least principal value).", "Measured on K2H2P2O6(H2O)2 (phase not stated): refractive index 1.4893 (at 589 nm, least principal value, 298 K)."], "ground_state": {"method": "r²SCAN", "program": "dft", "energy_above_hull_meV_per_atom": 57, "magnetic_order": "none"}, "notes_on_the_results": {"notes": ["Every transition is moved up by 0.95 eV, which makes the least direct gap 6.85 eV, as in HSE06. That is also its band gap, to within 0.02 eV.", "The transition across r²SCAN's least direct gap, at Γ, is forbidden or nearly so: its Kane energy 2|p|²/m is under 0.01 eV. The first transition at that point whose mean Kane energy is 1 eV or more lies 0.60 eV higher.", "Some polarisation reaches 1 per μm at 7.06 eV, and at 7.23 eV all of them do, a spread of 0.18 eV. The first polarisation lies at 34° from c and the last at 29° from a, 86° apart.", "Up to 14 eV, the mean ε₂, smoothed by 0.1 eV, has peaks of 2.1 at 9.1 eV and 2.4 at 11.4 eV."]}, "run_times": {"this_property": ["HSE06 single point with band energies (72 atoms, 8 k-points, bands at 5 k-points): 39 s on 32 vCPUs (AMD EPYC).", "r²SCAN single point with independent-particle optics (72 atoms, 24 k-points, 12-point k-mesh for the optics, 367 bands, k·p interpolation between the k-points): 56 s on 16 vCPUs (AMD EPYC).", "r²SCAN single point with independent-particle optics (72 atoms, 24 k-points, 1 k-point for the optics, 135 empty bands): 34 s on 16 vCPUs (AMD EPYC).", "Together these used 45 vCPU-minutes."]}}